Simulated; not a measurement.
{"series": "Films of Co(0001) between two crystals of Ir(111)", "what_changes": "the film's thickness", "about": "These values are gathered from the members' own records, and the series may have further members that aren't given here. A pair of members is compared in the methods that have both. The methods disagree on it if two put it in opposite orders, each by more than any stated margin, and it's otherwise too close to tell if one is within that margin. Signs are counted likewise. A percentage is null where the mean size is within the margin. Agreement between methods doesn't show that they're right.", "quantities": [{"quantity": "the specific resistance at 300 K, in fΩ m²", "methods_and_checks": ["Landauer transmission at zero bias between perfect leads, by plane-wave DFT, with every method on one structure. The value is 1/G − (1/G₁ + 1/G₂)/2, where G₁ and G₂ are the ballistic conductances of the two leads alone. This method missed its lab check. On sharp joins of 27 pairs of elemental metals, the main method differed from the resistances measured in cold, mostly sputtered multilayers by a factor of 1.8 on average, with 16 too high, and several off by over threefold. A magnet counted by a quarter of the sum of its two spins' resistances. Without the 4 pairs that mix most in those samples the mean factor was 1.6. Where two pairs' measurements differ by over 75%, it ordered them rightly 83% of the time. Through a layer of h-BN it was many orders of magnitude under the one measurement, whose transferred sheet may not have been in clean contact. We found no usable measurement for a conducting liner, a residue or a compound's join."], "members": [{"member": "1 atomic plane of Co(0001)"}, {"member": "2 atomic planes of Co(0001)"}, {"member": "4 atomic planes of Co(0001)"}]}, {"quantity": "the work of adhesion (the least, where several interfaces were parted), in J/m²", "methods_and_checks": ["Plane-wave DFT, at 0 K, with the other methods as single points. Works of adhesion missed our lab check, on 12 similar pairs, nearly all with Cu. Clean cells at 0 K differed from the measurements, most of which were made hot, by 99% of their size on average (10 too high)."], "members": [{"member": "1 atomic plane of Co(0001)"}, {"member": "2 atomic planes of Co(0001)"}, {"member": "4 atomic planes of Co(0001)"}]}]}